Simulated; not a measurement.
{"formula": "V3NiGa4", "space_group": "Pmn2_1", "property": "orbital make-up of the electronic states", "method": {"name": "r²SCAN, with Löwdin's projections of the states", "program": "our DFT code", "known_error": "In our tests on 61 crystals, our DFT code and VASP agreed within 0.05 eV on a centre and 1 point on a share nine times in ten, but another choice of orbitals often changes a share by 10 to 60% of itself, and typically moves a centre by 0.1 eV, or by 0.3 for an early metal's d and 0.7 for a metal's p."}, "notes": ["Our DFT code projects the states on free atoms' orbitals, made orthogonal by Löwdin's method, and our own script averages over energy, so counts and shares are approximate.", "A shell's centre is the mean energy of the middle 80% of its filled states, over all its element's atoms, and its marks are the means around their 10% and 90% points. Its count includes its share of the bonds, so a formally empty shell has one too.", "Energies are from the Fermi level, and states are counted down to −12 eV, or −17 for V 3d, Ga 4s and Ga 4p. A shell may have gaps between its marks, so its centre is a mean and needn't be a level. Weight in a distant band can pull a mark far out, and the centre too.", "Densities of states are of both spins, and are converged to about 5%, except beside narrow peaks and in dips. Those at the Fermi level are averaged over about 0.1 eV, so beside a steep edge they take in its tail.", "The rest of the states lies in shells that aren't named, such as most elements' outer s, or in no orbital, as between the atoms. Most metals' empty p shells aren't projected on, so their neighbours' counts and shares take in part of that weight.", "The remaining notes are on the crystal's structure and ground state.", "r²SCAN's large moments on V made several metals' volumes over 5% too large in our tests."], "caution": "The crystal's structure or ground state is in some doubt; see the notes after the results.", "values": {"filled_shells": {"V 3d": {"electrons_per_atom": 4.0, "centre_eV": -1.61, "lower_mark_eV": -4.3, "upper_mark_eV": -0.4}, "Ni 3d": {"electrons_per_atom": 8.9, "centre_eV": -1.89, "lower_mark_eV": -3.2, "upper_mark_eV": -0.7}, "Ga 4s": {"electrons_per_atom": 1.1, "centre_eV": -7.08, "lower_mark_eV": -10.0, "upper_mark_eV": -2.8}, "Ga 4p": {"electrons_per_atom": 2.4, "centre_eV": -3.79, "lower_mark_eV": -8.2, "upper_mark_eV": -1.0}}, "states_at_the_fermi_level_per_eV_per_atom": 0.38, "mean_states_per_eV_per_atom_in_ranges_from_the_fermi_level": {"−1.5 to 0 eV": 0.93, "−0.3 to 0 eV": 0.53, "0 to 0.3 eV": 0.33, "0 to 1.5 eV": 0.62}, "shares_at_the_fermi_level_percent": {"V 3d": 63, "Ga 4p": 17, "Ni 3d": 14, "Ga 4s": 2, "the rest": 4}, "states_at_the_fermi_level_per_eV_per_atom_of_its_element": {"V 3d": 0.65, "Ni 3d": 0.43, "Ga 4s": 0.016, "Ga 4p": 0.13}}, "structure": {"cell": {"a": 8.532, "b": 5.255, "c": 4.952}, "sites": [["V", "2a", 0, 0.1714, 0], ["V", "4b", 0.2422, 0.6189, 0.3039], ["Ni", "2a", 0, 0.9046, 0.4571], ["Ga", "2a", 0, 0.3846, 0.5131], ["Ga", "2a", 0, 0.6575, 0.9842], ["Ga", "4b", 0.239, 0.8832, 0.7772]], "relaxed_in": "r²SCAN", "starting_structure": "a calculated one from the Alexandria database"}, "ground_state": {"method": "r²SCAN", "program": "our DFT code", "energy_above_hull_meV_per_atom": 98, "magnetic_order": "antiferromagnetic"}, "notes_on_the_results": {"notes": ["Within 1.5 eV of the Fermi level the density of states, per eV and atom and averaged over about 0.1 eV, is highest (1.31) at −0.90 eV. It stays above half of that from −2.53 to −0.63 eV, which reaches beyond those 1.5 eV. Within 1.5 eV of the Fermi level it is lowest (0.33) at +0.20 eV.", "The remaining notes are on the crystal's structure and ground state.", "Only some starts reach its moments, and DFT often gives such a metal moments that the real one lacks, so this one's may not be real."]}, "run_times": {"this_property": ["Our DFT code, r²SCAN single point with density of states (32 atoms, 112 k-points, 728-point k-mesh for the density of states, spin-polarised): 9.9 min on 16 vCPUs (Intel Xeon)."]}}